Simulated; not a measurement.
{"formula": "Ce3ZnAlS7", "space_group": "P6_3", "property": "a calculation that gave no result", "of": {"calculation": "harmonic phonons", "settings": {"functional": "r2SCAN", "listed": true}}, "method": {"name": "harmonic phonons, for the crystal as relaxed in r²SCAN", "program": "dft"}, "notes": ["The remaining notes are on the crystal's structure and ground state.", "r²SCAN leaves the 4f electron of trivalent Ce at the Fermi level, which can make an insulator a metal. A partly filled 4f shell has several states in r²SCAN, and a calculation can end in one that is up to 0.1 eV per atom above the lowest.", "r²SCAN can choose the wrong magnetic order, or give one to a crystal that really has none."], "caution": "The crystal's structure or ground state is in some doubt; see the notes after the results.", "structure": {"cell": {"a": 10.173, "c": 6.102}, "sites": [["Ce", "6c", 0.1392, 0.3757, 0], ["Zn", "2a", 0, 0, 0.0753], ["Al", "2b", "1/3", "2/3", 0.4187], ["S", "2b", "1/3", "2/3", 0.7839], ["S", "6c", 0.0957, 0.2506, 0.5396], ["S", "6c", 0.1018, 0.5816, 0.2702]], "relaxed_in": "r²SCAN", "starting_structure": "a calculated one from the Materials Project"}, "ground_state": {"method": "r²SCAN", "program": "dft", "energy_above_hull_meV_per_atom": 17, "magnetic_order": "ferromagnetic", "kind_of_order_is_decided_in_this_method": false}, "notes_on_the_results": {"notes": ["It was stopped before it finished.", "The remaining notes are on the crystal's structure and ground state.", "The crystal's relaxation moved far from the starting structure.", "The magnetic order is undecided, since the lowest states are too close to rank with confidence.", "Beside the open 4f shell of trivalent Ce, the gap in r²SCAN usually opens at the 4f levels, and one of this size was typically a third of HSE06's in our tests."]}, "run_times": {"this_calculation": ["r²SCAN single point (24 atoms, 128 k-points, spin-polarised): 16 min on 16 vCPUs (AMD EPYC).", "r²SCAN single point (24 atoms, 128 k-points, spin-polarised): 39 min on 32 vCPUs (AMD EPYC).", "r²SCAN single point, with its SCF unconverged, 129 runs (spin-polarised): from 16 min (24 atoms, 128 k-points) to 2.3 h (48 atoms, 64 k-points) on 16 vCPUs, summing to 155 h.", "PBEsol+U single point, with its SCF unconverged (24 atoms, 36 k-points, spin-polarised): 7.1 min on 16 vCPUs (AMD EPYC).", "PBEsol+U single point (24 atoms, 36 k-points, spin-polarised): 7.8 min on 16 vCPUs (AMD EPYC).", "Together these used 2510 vCPU-hours."]}}